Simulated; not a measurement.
{"formula": "SrPaMoO6", "space_group": "P-31c", "property": "magnetic ordering temperature, exchange couplings and magnons", "method": {"name": "r²SCAN fit to collinear orders' energies, with a classical Monte Carlo", "program": "The DFT code and UppASD 6.0.2", "known_error": "On insulators in our tests, it came within a quarter of the measured ordering temperature for 8 of 17, and was mostly too high."}, "notes": ["These values belong to the calculated collinear order, which may well not be the real one, and another order would have others.", "The couplings are from the energies of collinear orders, with the relaxed crystal held. 10 runs were made, in cells of up to 36 atoms. The k-meshes have 40 to 75 points.", "The Curie–Weiss temperature is much rougher than an ordering temperature, and can have the wrong sign where couplings compete.", "A coupling's neighbours are the number of such pairs that an atom of its first site has, on average.", "With the same couplings, quantum spins S would have mean-field and Curie–Weiss temperatures (S + 1)/S times as large as these classical ones.", "The values leave out spin–orbit coupling.", "The remaining notes are on the crystal's structure and ground state.", "Few compounds of Pa have been made, so a missing competing phase is likelier than usual.", "r²SCAN can choose the wrong magnetic order, or give one to a crystal that really has none."], "caution": "The crystal's structure or ground state is in some doubt; see the notes after the results.", "structure": {"cell": {"a": 5.614, "c": 10.202}, "sites": [["Sr", "2b", 0, 0, 0], ["Pa", "2c", "1/3", "2/3", 0.25], ["Mo", "2d", "2/3", "1/3", 0.25], ["O", "12i", 0.0262, 0.383, 0.6458]], "relaxed_in": "r²SCAN", "starting_structure": "a calculated one from the Alexandria database"}, "values": {"curie_temperature_K": 16, "mean_field_temperature_K": 20, "curie_weiss_temperature_K": 20, "model_keeps_the_order": true, "magnon_bandwidth_meV": 14, "spin_wave_stiffness_meV_Å2": 55, "exchange_stiffness_pJ_per_m": 0.16, "mean_spins_with_what_they_induce_μB": {"Mo": 1.0}, "chief_couplings": [{"pair": "Mo–Mo", "distance_Å": 5.61, "neighbours": 6, "J_meV": 0.63}, {"pair": "Mo–Mo", "distance_Å": 6.04, "neighbours": 6, "J_meV": 0.22}, {"pair": "Mo–Mo", "distance_Å": 8.25, "neighbours": 6, "J_meV": 0.02}]}, "ground_state": {"method": "r²SCAN", "program": "dft", "energy_above_hull_meV_per_atom": 174, "magnetic_order": "ferromagnetic", "kind_of_order_is_decided_in_this_method": false}, "notes_on_the_results": {"notes": ["They are fitted to E = −Σ J e·e over pairs of unit vectors, so a positive J favours parallel spins. There are 3 couplings, out to 8.2 Å, which take in those of longer bonds. The fit misses the energies by 0.00 meV per spin, where those energies span 3.4 meV per spin.", "All of one atom's couplings add up to: Mo +5.16 meV.", "In the model this order is stable against every small turn, so no spiral, canting or other order lies lower.", "The magnons are from linear spin-wave theory without anisotropy. Their stiffness is the geometric mean of three principal values that run from 36 to 68 meV Å².", "The remaining notes are on the crystal's structure and ground state.", "The magnetic order is undecided, since the lowest states are too close to rank with confidence.", "Without a U, the gap in r²SCAN of a compound with moments on an open d shell can be several times too narrow."]}, "run_times": {"this_property": ["r²SCAN single point, 2 runs (18 atoms, 75 k-points, spin-polarised): 25 to 43 s each on 4 vCPUs (Intel Xeon).", "r²SCAN single point, 8 runs (36 atoms, spin-polarised): from 17 s (48 k-points) to 55 s (45 k-points) on 16 vCPUs (Intel Xeon), summing to 5.0 min.", "UppASD, classical Heisenberg Monte Carlo temperature scan with the model's ground state and spin waves (2 spins and 18 couplings per cell, supercells of some thousands of spins): 23 s on 16 vCPUs (AMD EPYC).", "Together these used 91 vCPU-minutes."]}}